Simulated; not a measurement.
{"formula": "TlRhF6", "space_group": "C2/m", "property": "spin–orbit splittings at the band edges", "method": {"name": "r²SCAN with spin–orbit coupling", "program": "dft", "known_error": "In our tests on 11 semiconductors with no atom heavier than tellurium, r²SCAN's split-off energies were typically 5% under the measured ones (in Carrier and Wei, arXiv:cond-mat/0403409), while its gaps are usually too narrow, and its spin splittings have had only one test against measurement (Sakano et al., arXiv:1205.3005)."}, "notes": ["The bands, and so the gap, were made self-consistent with spin–orbit coupling, with no atom moved.", "The crystal has an inversion, which with time reversal keeps every level twofold, so no band's spins are split.", "The remaining notes are on the crystal's structure and ground state.", "In our tests on compounds of Rh, Ir, Pd, Pt or Au with oxygen or a halogen, the gap in r²SCAN+rVV10 was typically 30 to 50% narrower than HSE06's, which may itself be too wide."], "structure": {"cell": {"a": 5.317, "b": 7.925, "c": 5.15, "beta": 101.93}, "sites": [["Tl", "2a", 0, 0, 0], ["Rh", "2d", 0, 0.5, 0.5], ["F", "4i", 0.2138, 0, 0.6866], ["F", "8j", 0.1981, 0.3397, 0.7549]], "relaxed_in": "r²SCAN+rVV10", "starting_structure": "a calculated one from the Alexandria database"}, "values": {"r²SCAN_gap_without_the_coupling_eV": 1.18, "r²SCAN_gap_with_the_coupling_eV": 1.17, "valence_top_at": "Γ", "conduction_bottom_at": "Γ", "valence_spin_splitting_meV": 0, "valence_spin_splitting_coefficient_α_eV_Å": 0, "conduction_spin_splitting_meV": 0, "conduction_spin_splitting_coefficient_α_eV_Å": 0}, "ground_state": {"method": "r²SCAN+rVV10", "program": "dft", "energy_above_hull_meV_per_atom": 72, "magnetic_order": "none"}, "notes_on_the_results": {"notes": ["Without the coupling, neither edge is a threefold level that lies clear of the other bands, so no split-off energy is given."]}, "run_times": {"this_property": ["r²SCAN single point, 2 runs (8 atoms): 5 s (84 k-points) and 13 s (392 k-points) on 4 vCPUs (Intel Xeon).", "r²SCAN single point with band energies, 2 runs (8 atoms, 84 k-points): 6 s (bands at 5 k-points) and 13 s (bands at 158 k-points) on 4 vCPUs (Intel Xeon).", "r²SCAN+SOC single point with band energies (8 atoms, 84 k-points, with a search for the band edges over many further k-points): 8 s on 16 vCPUs (Intel Xeon).", "Together these used 4.6 vCPU-minutes."]}}